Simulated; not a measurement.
{"formula": "Mg3AuN", "space_group": "Pm-3m", "property": "Mössbauer parameters", "of": {"nucleus": "197Au"}, "method": {"name": "r²SCAN", "program": "dft", "known_error": "In our tests on ten salts, and no alloy, its splittings missed the measured ones by 0.4 mm/s on average, and by as much where they were small."}, "notes": ["The parameters are for atoms at rest. They are calculated with harder PAW data than usual. Velocities are for the γ ray of 77.3 keV.", "The line was fitted to shifts from −1.47 to +2.45 mm/s, so one outside that range may be further off.", "The values leave out spin–orbit coupling."], "values": {"sites": {"Au": {"isomer_shift_mm_per_s": null, "quadrupole_splitting_mm_per_s": 0}}}, "structure": {"cell": {"a": 4.231}, "sites": [["Mg", "3c", 0, 0.5, 0.5], ["Au", "1a", 0, 0, 0], ["N", "1b", 0.5, 0.5, 0.5]], "relaxed_in": "r²SCAN", "starting_structure": "a calculated one from the Open Quantum Materials Database"}, "ground_state": {"method": "r²SCAN", "program": "dft", "energy_above_hull_meV_per_atom": 81, "magnetic_order": "none"}, "notes_on_the_results": {"notes": ["At Au the isomer shift comes out as +6.14 mm/s.", "By Löwdin's projections, Au's d orbitals hold 9.85 electrons. These counts move charge from anions to cations, so they compare only between sites with like neighbours, and to about 0.03 electron.", "The isomer shift is against a source in Pt, from the density at the nucleus by a straight line that is fitted to the measured shifts of 12 sites. It misses those by nearly a fifth of their range, so the shift isn't given as a value."]}, "run_times": {"this_property": ["r²SCAN single point with electric field gradients, 2 runs (5 atoms, 800 eV cutoff): 18 s (2,916 k-points) and 25 s (5,324 k-points) on 4 vCPUs (AMD EPYC).", "r²SCAN single point (5 atoms, 1,372 k-points): 5 s on 4 vCPUs (AMD EPYC).", "Together these used 3.2 vCPU-minutes."]}}